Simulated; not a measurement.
{"formula": "BaSr3Zr4O12", "space_group": "Pm", "property": "Bader charges", "method": {"name": "r²SCAN, with Bader's analysis of the density", "program": "our DFT code", "known_error": "In our tests on over 100 crystals, our DFT code's and VASP's mean charges of an element differed by 0.01 e in the median, and by about 0.3 e at most, in perchlorates, where our DFT code's match a calculation with all the electrons."}, "notes": ["A Bader charge is not an oxidation state: in a salt it's usually smaller, and in an alloy it also counts how the atoms share the space.", "Our own script averages the atoms' charges, and gives any maximum of the density on a bond between two like atoms of a non-metal or metalloid to those atoms.", "The remaining notes are on the crystal's structure and ground state.", "The gap in r²SCAN is typically 20 to 30% too narrow, by our tests."], "values": {"mean_charges_e": {"Ba": 1.55, "Sr": 1.62, "Zr": 2.65, "O": -1.42}, "mean_basin_volumes_Å3": {"Ba": 21.8, "Sr": 16.7, "Zr": 9.9, "O": 14.3}}, "structure": {"cell": {"a": 5.845, "b": 8.259, "c": 5.862, "beta": 90.18}, "sites": [["Ba", "1a", 0.0002, 0, 0.0014], ["Sr", "1a", 0.4896, 0, 0.4873], ["Sr", "1b", 0.4981, 0.5, 0.5337], ["Sr", "1b", 0.9905, 0.5, 0.0411], ["Zr", "2c", 0.4952, 0.2531, 0.0117], ["Zr", "2c", 0.9963, 0.2524, 0.5154], ["O", "1a", 0.5437, 0, 0.0366], ["O", "1a", 0.9279, 0, 0.5099], ["O", "1b", 0.064, 0.5, 0.5087], ["O", "1b", 0.4231, 0.5, 0.9853], ["O", "2c", 0.2226, 0.2294, 0.2386], ["O", "2c", 0.2803, 0.2126, 0.7285], ["O", "2c", 0.7212, 0.2909, 0.2878], ["O", "2c", 0.7764, 0.2862, 0.7926]], "relaxed_in": "r²SCAN", "starting_structure": "a calculated one from the Materials Project"}, "ground_state": {"method": "r²SCAN", "program": "our DFT code", "energy_above_hull_meV_per_atom": 9, "magnetic_order": "none"}, "run_times": {"this_property": ["Our DFT code, r²SCAN single point with Bader charges (20 atoms, 150 k-points): 17 s on 16 vCPUs (AMD EPYC)."]}}